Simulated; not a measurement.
{"formula": "Y3AgIn2", "space_group": "P4/mmm", "property": "plasma frequency and Fermi velocity", "method": {"name": "r²SCAN", "program": "The DFT code and BoltzTraP2 26.3.1", "known_error": "In our tests on 28 metals, its plasma frequencies missed the measured ones by 13% in the median and were mostly too high, most of all in the magnets Fe and FeSn, at 1.7 and 2.6 times the measured."}, "notes": ["BoltzTraP2 interpolated the bands from 330 irreducible k-points. The sums over the Fermi surface are at 300 K, without spin–orbit coupling. The plasma frequency is Drude's, unscreened. All electrons are taken to have one mean free path λ, which isn't calculated. Correlations that make electrons heavier are left out."], "structure": {"cell": {"a": 3.62, "c": 11.757}, "sites": [["Y", "1a", 0, 0, 0], ["Y", "2g", 0, 0, 0.3466], ["Ag", "1d", 0.5, 0.5, 0.5], ["In", "2h", 0.5, 0.5, 0.1751]], "relaxed_in": "r²SCAN", "starting_structure": "a calculated one from the Alexandria database"}, "values": {"plasma_frequency_eV": 3.31, "rms_fermi_velocity_1e5_m_per_s": 4.37, "resistivity_times_mean_free_path_1e-16_ohm_m2": 21.0, "lowest_plasma_frequency_eV": 3.15, "highest_plasma_frequency_eV": 3.39, "resistivity_times_mean_free_path_along_best_axis_1e-16_ohm_m2": 20.7, "resistivity_times_mean_free_path_along_worst_axis_1e-16_ohm_m2": 21.6}, "ground_state": {"method": "r²SCAN", "program": "dft", "energy_above_hull_meV_per_atom": 18, "magnetic_order": "none"}, "notes_on_the_results": {"notes": ["The plasma frequency is 3.39 eV in the ab plane and 3.15 along c, with a root mean square of 3.31. On their own k-mesh, these sums have 0.57 states per eV and atom at the Fermi level.", "The resistivity times λ is 20.7 × 10⁻¹⁶ Ω m² in the ab plane and 21.6 along c, with a harmonic mean of 21.0."]}, "run_times": {"this_property": ["r²SCAN single point with band energies, 2 runs (6 atoms, 288 k-points): 12 s (bands at 60 k-points) and 16 s (bands at 140 k-points) on 4 vCPUs (AMD EPYC).", "r²SCAN single point with band energies, 3 runs (6 atoms, 288 k-points): from 10 s (bands at 330 k-points) to 20 s (bands at 320 k-points) on 16 vCPUs (AMD EPYC), summing to 43 s.", "BoltzTraP2, band interpolation and Boltzmann transport, 3 runs (6 atoms, 7 bands): from 5 s (60 irreducible k-points) to 6 s (330 irreducible k-points) on 4 vCPUs (AMD EPYC), summing to 16 s.", "Together these used 14 vCPU-minutes."]}}